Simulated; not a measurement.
{"formula": "Sr3MgRu2O9", "space_group": "P-3m1", "property": "magnetocrystalline anisotropy and orbital moments", "method": {"name": "r²SCAN with spin–orbit coupling, in the projected form, by second variation", "program": "dft", "known_error": "On insulators with first-row d³ or high-spin d⁵ ions in our tests, it missed the measured anisotropy by up to 0.35 meV per magnetic atom. On eight of those in the DFT code, second variation missed by up to 0.13 meV, which was half of that crystal's measured value, and gave the wrong sign for one with a tiny anisotropy. r²SCAN has no unique form for spins that can tilt. On 60 random magnets with small cells, in the DFT code but with older PAW data and coarser k-meshes, the spin–orbit part in its multicollinear form, which we trust less, differed from the projected form's by a median of 21%, and had the other sign for 6. In the projected form, second variation came within 10% of self-consistent runs for 56 of the 58 of those that had both."}, "notes": ["With 4d and 5d ions we have set three insulators against measurements, whose sizes are uncertain by a factor of two or three. For SrRu₂O₆ and NaOsO₃ r²SCAN gave the measured easy axis, but a smaller size, by up to about five times, or fifteen with canting left out. For (NH₄)₂ReF₆, with rubidium standing in for its ammonium, it gave about twice the size that a powder's susceptibility suggests, and the other sign.", "The anisotropy is for 0 K, and includes the dipolar energy. We haven't tested the orbital moments against measurements.", "An element's sites are numbered as they come in the structure.", "The remaining notes are on the crystal's structure and ground state.", "r²SCAN can choose the wrong magnetic order, or give one to a crystal that really has none."], "caution": "Some of these results are doubtful; see the notes after them.", "values": {"anisotropy_constant_MJ_per_m3": 0.25, "anisotropy_energy_meV_per_magnetic_atom": 0.14, "easy_axis": "c", "direction_is_clear_of_the_known_error": false, "orbital_moments_μB": {"spins along c": {"Ru": -0.017, "O2": 0.006}, "spins along a": {"Ru": -0.016, "O2": 0.005}}}, "structure": {"cell": {"a": 5.562, "c": 6.815}, "sites": [["Sr", "1a", 0, 0, 0], ["Sr", "2d", "1/3", "2/3", 0.3371], ["Mg", "1b", 0, 0, 0.5], ["Ru", "2d", "1/3", "2/3", 0.8288], ["O", "3e", 0.5, 0, 0], ["O", "6i", 0.1713, 0.8287, 0.6727]], "relaxed_in": "r²SCAN", "starting_structure": "a calculated one from the Alexandria database"}, "ground_state": {"method": "r²SCAN", "program": "dft", "energy_above_hull_meV_per_atom": 0, "magnetic_order": "antiferromagnetic"}, "notes_on_the_results": {"notes": ["In the calculated order, spins are opposed in all of the Ru–Ru pairs at 3.97 Å and in all at 5.51 Å. The real crystal's pattern can be another.", "Spin–orbit coupling is added to the collinear state by second variation. In r²SCAN the spin moments within atomic spheres are Ru ±1.39, O2 ±0.15 μB. Without spin–orbit coupling, and on a rough k-mesh, the gap is about 1.3 eV.", "The easy axis comes out as c. Spins at right angles to it, along a, cost 0.141 meV per magnetic atom more, so K = 0.247 MJ/m³, to within about 0.007 from the k-points and their smearing. In our tests on insulators semilocal functionals have missed by as much as this K, so which direction is easiest is in some doubt.", "In meV per magnetic atom, the energy along a less that along c is made of +0.151 from spin–orbit coupling in second variation and −0.010 from the dipolar fields between the atoms (without a sample's shape). Half the change in each element's spin–orbit energy is Sr −0.008, Mg +0.000, Ru +0.153, O +0.003. That splits what two elements cause together equally between them, and would add up to the first part if second order were exact.", "Orbital moments are means over a site's atoms, projected on orthogonalised (Löwdin) atomic orbitals, in second variation, and positive where parallel to the atom's spin.", "The dipolar part is summed over the spin density of the run without spin–orbit coupling. It leaves out each atom's field on itself, taking an atom to be all the points that lie nearest to it. With touching spheres as the atoms, it would be −0.009 meV per magnetic atom, in place of −0.010.", "In its projected form, r²SCAN sees the spin density only along the direction that is being tested, so a tilt of the spins away from that direction has no exchange field.", "The finest k-mesh has 512 points, with a smearing of 0.05 eV. The directions are compared by their free energies at that smearing. The PAW data and the cutoff, of 594 eV, are the defaults of the DFT code.", "The remaining notes are on the crystal's structure and ground state.", "Without a U, the gap in r²SCAN of a compound with moments on an open d shell can be several times too narrow.", "The ground state leaves out spin–orbit coupling, which is strong on Ru, and can change or remove the moments, and with them the order and any gap."]}, "run_times": {"this_property": ["r²SCAN single point (15 atoms, 4×4×4 k-mesh, spin-polarised): 56 s on 4 vCPUs (Intel Xeon).", "NumPy and SciPy, dipolar sum over the spin density: 29 s on 4 vCPUs (Intel Xeon).", "r²SCAN single point with force-theorem magnetic anisotropy, continued from the converged state (15 atoms, 4×4×4 k-mesh, 8×8×8 k-mesh for the non-self-consistent bands, spin-polarised): 6.2 min on 4 vCPUs (Intel Xeon).", "Together these used 30 vCPU-minutes."]}}